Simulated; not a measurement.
{"formula": "MnAlF5", "space_group": "C2/c", "property": "altermagnetism and spin splitting", "method": {"name": "r²SCAN+U (U = 1.7 eV on Mn)", "program": "dft", "known_error": "Its classing of a given order agreed with a second analysis for all 137 antiferromagnets in our tests, so it is as sure as the calculated order and structure."}, "notes": ["The remaining notes are on the crystal's structure and ground state.", "In our tests on five chlorides and bromides, the gap in r²SCAN with a U was up to 1.5 eV too narrow. We have tested no fluoride, whose gap may be several eV too narrow.", "r²SCAN+U can choose the wrong magnetic order, or give one to a crystal that really has none."], "values": {"is_altermagnet": false, "largest_spin_moment_within_a_sphere_μB": 4.2}, "measured": ["Measured on MnAlF5 (phase not stated): ordered moment 4.05 μB (for Mn, 1.2 K)."], "structure": {"cell": {"a": 8.4, "b": 6.174, "c": 7.171, "beta": 115.35}, "sites": [["Mn", "4e", 0, 0.4671, 0.25], ["Al", "4a", 0, 0, 0], ["F", "4e", 0, 0.0544, 0.25], ["F", "8f", 0.015, 0.2905, 0.9776], ["F", "8f", 0.2327, 0.0234, 0.6198]], "relaxed_in": "r²SCAN+U (U = 1.7 eV on Mn)", "starting_structure": "a calculated one from the Open Quantum Materials Database"}, "ground_state": {"method": "r²SCAN+U", "program": "dft", "energy_above_hull_meV_per_atom": 13, "magnetic_order": "antiferromagnetic"}, "notes_on_the_results": {"notes": ["In the calculated order, spins are opposed in all of the Mn–Mn pairs at 3.61 Å and in all at 4.98 Å. The real crystal's pattern can be another.", "It isn't an altermagnet, since an inversion takes one spin's atoms to the other's, which makes the two spins' bands the same at every k-point. None of the orders that were searched is one."]}}